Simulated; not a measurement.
{"material": "Pb(111) on SiO₂(001) (α-cristobalite structure)", "family": "metal films on oxides and halides", "design": {"metal": "Pb(111)", "substrate": "cristobalite-SiO2(001)"}, "interface": "Pb(111) on SiO₂(001) (α-cristobalite structure)", "metal_structure": "fcc", "model": "A clean film on a clean face, at 0 K. It is strained to a common cell with at least six of its atoms to a layer, and never to a smaller one or a multiple of that, even where the two lattices match, so it usually meets the face at many different sites. The work of adhesion is the work to part them, or twice the metal's surface energy if that is less. The contact angle follows from it by the Young–Dupré equation.", "method": "r²SCAN+rVV10 with PAW at 450 eV, in the DFT code. The learned potential PET-MAD searched for the face's reconstruction and the film's placing, and DFT relaxed the lowest that it found, with the ceramic's lower half held and the film's outer layers rigid. There is no dipole correction. The ceramic's surface energy is that of the lowest reconstruction that PET-MAD found in short searches of the face's smallest cell and of larger ones, by r²SCAN+rVV10, with its own PAW datasets and a smooth cutoff centred on 540 eV. It was relaxed on the slab's top, and the underside's share was taken off, so that the value is for a slab with it on both faces. A longer search might lower it. Each material's crystal, the ceramic's surface energy, the metal's and an insulator's band edges were calculated once beforehand, and aren't among this design's timed runs. The crystals and edges are from the DFT code, and a surface energy whose method isn't given above is from the DFT code.", "check_against_measurements": {"summary": "The work of adhesion was compared with published wetting, mostly read at second hand (Harding 1970, Ogino 1973, Li 1992, Gladkikh 2015, and others). Nearly all is of liquid drops, whose works were divided by 0.78, the median ratio of the liquids' measured tensions to the calculated surface energies. On 46 pairs, changes were 0.73 J/m² off, against 0.84 for predicting none, but changes of substrate alone were no better than predicting none, and Fe, Co and Ni on silica came out about 1 J/m² too low. So the least change is supported only for a change of metal. A single contact angle, fitted to all pairs, does better, at 0.60. Pairs that reacted in the laboratory were left out, though some are allowed here, such as Ti on MgO. The angle was not scored, and the height and the barrier are unchecked. Three pairs that were found later, on Y₂O₃ and BaTiO₃, were missed by 0.4 to 0.6 J/m², and leave those figures nearly as they are. Only 16 of the listed crystals were compared, so the rest are unchecked, as are films of Sb, Bi and compounds.", "properties": {"work of adhesion": {"bar": "missed, with an error in a change of 0.73 J/m² where at most 0.45 was allowed, and 73% of signs right where 80% were needed", "least_change_taken_as_resolved": "0.8 J/m²"}}, "failed": {"a work of adhesion's change between two substrates": "an error in a change of 0.68 J/m², against a bar of 0.45 and 0.60 for predicting no change"}}, "caution": "Some of these results are doubtful; see the notes after them.", "work_of_adhesion_J_per_m2": null, "work_to_part_J_per_m2": null, "work_to_part_before_sides_relax_J_per_m2": null, "work_to_part_by_PET_MAD_J_per_m2": null, "given_back_as_sides_relax_J_per_m2": null, "contact_angle_degrees": null, "metal_surface_energy_J_per_m2": 0.47, "ceramic_surface_energy_mean_of_both_faces_J_per_m2": 0.92, "first_layer_above_highest_ceramic_atom_angstrom": 1.46, "first_layer_to_nearest_ceramic_atom": {"Pb–O": {"least_angstrom": 2.22, "mean_angstrom": 2.99, "film_atoms": 12, "film_atoms_near_the_least": 4, "near_means_within_angstrom": 0.35}, "Pb–Si": {"least_angstrom": 2.74, "mean_angstrom": 3.51, "film_atoms": 12, "film_atoms_near_the_least": 3, "near_means_within_angstrom": 0.35}}, "in_the_top_angstrom_of_a_cell_of_the_bare_face": "2 O and 1 Si, for the reconstruction under the film", "area_angstrom2": 119.9, "film_principal_strains": [-0.0115, -0.0488], "angle_as_laid_between_film_shortest_in_plane_bond_and_face_shortest_repeat_degrees": 14.0, "k_mesh": [4, 2, 1], "electron_barrier_with_HSE06_edges_eV": 3.34, "ceramic_HSE06_gap_on_its_mesh_eV": 7.63, "barrier_range_over_the_middle_atoms_eV": 0.44, "barrier_definition": "The bulk's HSE06 conduction edge, lined up on the electrostatic potential at the slab's middle atoms, less the slab's r²SCAN+rVV10 Fermi level. The range is the span of those atoms' line-ups. That span is between single sites of a thin, relaxed slab, and isn't the mean's error. In 173 test designs the innermost atoms alone moved the mean by at most about 0.25 eV.", "bulk_HSE06_and_r2SCAN_edges_seconds_on_16_CPUs": 22, "crystals": ["SiO₂ is indexed in P41212, with a = 4.897 Å, c = 6.746 Å, as DFT relaxed it. It started from the Crystallography Open Database's entry 9009686, which PET-MAD relaxed first."], "structure_relaxed_by_PET_MAD": {"cell_angstrom": [[4.897, 4.897, 0.0], [-9.794, 14.691, 0.0], [0.0, 0.0, 35.231]], "elements": ["O", "O", "O", "O", "O", "Si", "Si", "Si", "Si", "Si", "O", "O", "O", "O", "O", "O", "O", "O", "O", "O", "Si", "Si", "Si", "Si", "Si", "O", "O", "O", "O", "O", "O", "O", "O", "O", "O", "Si", "Si", "Si", "Si", "Si", "O", "O", "O", "O", "O", "O", "O", "O", "O", "O", "Si", "Si", "Si", "Si", "Si", "O", "O", "O", "O", "O", "O", "O", "O", "O", "O", "Si", "Si", "Si", "Si", "Si", "O", "O", "O", "O", "O", "O", "O", "O", "O", "O", "Si", "Si", "Si", "Si", "Si", "O", "O", "O", "O", "O", "O", "O", "O", "O", "O", "Si", "Si", "Si", "Si", "Si", "O", "O", "O", "O", "O", "O", "O", "O", "O", "O", "Si", "Si", "Si", "Si", "Si", "O", "O", "O", "O", "O", "Pb", "Pb", "Pb", "Pb", "Pb", "Pb", "Pb", "Pb", "Pb", "Pb", "Pb", "Pb", "Pb", "Pb", "Pb", "Pb", "Pb", "Pb", "Pb", "Pb", "Pb", "Pb", "Pb", "Pb", "Pb", "Pb", "Pb", "Pb", "Pb", "Pb", "Pb", "Pb", "Pb", "Pb", "Pb", "Pb", "Pb", "Pb", "Pb", "Pb", "Pb", "Pb", "Pb", "Pb", "Pb", "Pb", "Pb", "Pb"], "positions_angstrom": [[-3.75, 11.396, 5.5], [-3.75, 16.293, 5.5], [1.147, 1.602, 5.5], [1.147, 6.499, 5.5], [-3.75, 6.499, 5.5], [-3.356, 12.68, 6.191], [-8.253, 12.68, 6.191], [1.541, 2.886, 6.191], [1.541, 7.783, 6.191], [-3.356, 7.783, 6.191], [-1.885, 13.304, 6.319], [-6.782, 13.304, 6.319], [3.012, 3.51, 6.319], [-1.885, 3.51, 6.319], [-1.885, 8.407, 6.319], [-4.295, 13.57, 7.143], [-4.295, 18.467, 7.143], [0.602, 3.776, 7.143], [0.602, 8.673, 7.143], [-4.295, 8.673, 7.143], [-5.844, 8.866, 7.555], [-5.844, 13.763, 7.555], [3.949, 3.969, 7.555], [-0.948, 3.969, 7.555], [-0.948, 8.866, 7.555], [-1.179, 10.399, 7.981], [-6.076, 10.399, 7.981], [-6.076, 15.296, 7.981], [3.718, 5.502, 7.981], [-1.179, 5.502, 7.981], [-1.294, 12.852, 8.854], [-6.191, 12.852, 8.854], [-6.191, 17.749, 8.854], [-1.294, 3.058, 8.854], [-1.294, 7.955, 8.854], [-1.528, 11.31, 9.265], [-6.425, 11.31, 9.265], [-6.425, 16.206, 9.265], [3.369, 6.412, 9.265], [-1.528, 6.412, 9.265], [-3.078, 11.106, 9.672], [-3.078, 16.003, 9.672], [-7.975, 16.003, 9.672], [1.819, 6.21, 9.672], [-3.078, 6.21, 9.672], [-0.628, 10.931, 10.552], [-5.525, 10.931, 10.552], [-5.525, 15.828, 10.552], [-0.628, 1.137, 10.552], [-0.628, 6.034, 10.552], [-3.978, 10.715, 10.955], [-3.978, 15.612, 10.955], [0.919, 0.921, 10.955], [0.919, 5.818, 10.955], [0.919, 10.715, 10.955], [-3.75, 14.066, 11.356], [-8.647, 14.066, 11.356], [1.147, 4.272, 11.356], [1.147, 9.169, 11.356], [-3.75, 9.169, 11.356], [-3.595, 11.629, 12.239], [-3.596, 16.5, 12.244], [1.281, 1.831, 12.243], [1.287, 6.722, 12.248], [-3.619, 6.72, 12.243], [-3.401, 13.174, 12.669], [-8.278, 13.152, 12.623], [1.476, 3.376, 12.674], [1.498, 8.274, 12.643], [-3.379, 8.262, 12.646], [-1.889, 13.424, 13.186], [-6.732, 13.415, 12.983], [3.001, 3.597, 13.166], [-1.86, 3.664, 13.023], [-1.845, 8.427, 13.119], [-4.342, 13.52, 13.945], [-4.278, 18.388, 13.914], [0.535, 3.726, 13.95], [0.602, 8.654, 13.931], [-4.286, 8.661, 13.914], [-5.796, 8.85, 14.423], [-5.893, 13.763, 14.308], [-5.796, 18.62, 14.391], [-1.013, 3.954, 14.359], [-0.933, 8.81, 14.396], [-1.244, 10.337, 14.821], [-5.968, 10.369, 14.935], [-6.119, 15.297, 14.755], [3.857, 5.468, 14.836], [-1.223, 5.46, 14.898], [-1.138, 12.79, 15.702], [-6.389, 12.856, 15.546], [-6.084, 17.714, 15.702], [-1.529, 2.996, 15.55], [-1.182, 7.902, 15.712], [-1.481, 11.269, 16.111], [-6.427, 11.354, 16.12], [-6.398, 16.177, 16.076], [3.343, 6.371, 16.063], [-1.461, 6.391, 16.196], [-3.017, 11.222, 16.595], [-3.016, 15.862, 16.599], [-7.933, 16.06, 16.548], [1.87, 5.895, 16.493], [-2.991, 6.34, 16.725], [-0.576, 10.766, 17.358], [-5.461, 11.328, 17.424], [-5.498, 15.678, 17.331], [-0.598, 1.377, 17.373], [-0.519, 5.935, 17.443], [-3.969, 11.931, 17.697], [-3.997, 15.151, 17.678], [-8.924, 16.722, 17.645], [0.942, 5.231, 17.648], [0.952, 10.635, 17.894], [-3.94, 13.542, 17.459], [-8.507, 16.406, 19.168], [0.799, 3.636, 17.373], [1.363, 9.188, 18.406], [-3.557, 11.582, 19.213], [-2.435, 12.909, 20.883], [-1.616, 9.652, 20.971], [-10.782, 21.084, 20.968], [-7.721, 20.185, 20.14], [-6.622, 17.066, 20.695], [-5.854, 13.73, 20.948], [-0.08, 15.344, 20.773], [0.805, 12.105, 20.288], [-8.268, 23.42, 20.577], [-5.082, 22.628, 20.902], [-4.135, 19.351, 20.719], [-3.427, 15.949, 20.227], [-1.824, 14.77, 23.902], [-0.967, 11.504, 23.812], [-10.014, 22.903, 23.777], [-6.704, 22.11, 23.945], [-5.878, 18.818, 23.743], [-5.057, 15.579, 23.715], [-4.262, 12.292, 23.651], [1.451, 13.956, 23.82], [-7.536, 25.356, 23.809], [-9.135, 19.679, 23.671], [-3.461, 21.288, 23.527], [-2.615, 18.056, 23.827], [-1.134, 16.566, 26.871], [-0.318, 13.301, 26.871], [0.499, 10.036, 26.871], [-6.031, 23.911, 26.871], [-5.214, 20.646, 26.871], [-4.398, 17.382, 26.871], [-3.582, 14.117, 26.871], [-2.766, 10.853, 26.871], [-1.95, 7.588, 26.871], [-8.479, 21.463, 26.871], [-7.663, 18.198, 26.871], [-6.847, 14.933, 26.871], [-2.222, 12.757, 29.731], [-1.406, 9.492, 29.731], [-10.384, 20.919, 29.731], [-7.119, 20.102, 29.731], [-6.303, 16.838, 29.731], [-5.487, 13.573, 29.731], [0.226, 15.206, 29.731], [1.043, 11.941, 29.731], [-7.935, 23.367, 29.731], [-4.67, 22.551, 29.731], [-3.854, 19.286, 29.731], [-3.038, 16.022, 29.731]]}, "structure_relaxed_by_DFT": {"cell_angstrom": [[4.897, 4.897, 0.0], [-9.794, 14.691, 0.0], [0.0, 0.0, 35.231]], "elements": ["O", "O", "O", "O", "O", "Si", "Si", "Si", "Si", "Si", "O", "O", "O", "O", "O", "O", "O", "O", "O", "O", "Si", "Si", "Si", "Si", "Si", "O", "O", "O", "O", "O", "O", "O", "O", "O", "O", "Si", "Si", "Si", "Si", "Si", "O", "O", "O", "O", "O", "O", "O", "O", "O", "O", "Si", "Si", "Si", "Si", "Si", "O", "O", "O", "O", "O", "O", "O", "O", "O", "O", "Si", "Si", "Si", "Si", "Si", "O", "O", "O", "O", "O", "O", "O", "O", "O", "O", "Si", "Si", "Si", "Si", "Si", "O", "O", "O", "O", "O", "O", "O", "O", "O", "O", "Si", "Si", "Si", "Si", "Si", "O", "O", "O", "O", "O", "O", "O", "O", "O", "O", "Si", "Si", "Si", "Si", "Si", "O", "O", "O", "O", "O", "Pb", "Pb", "Pb", "Pb", "Pb", "Pb", "Pb", "Pb", "Pb", "Pb", "Pb", "Pb", "Pb", "Pb", "Pb", "Pb", "Pb", "Pb", "Pb", "Pb", "Pb", "Pb", "Pb", "Pb", "Pb", "Pb", "Pb", "Pb", "Pb", "Pb", "Pb", "Pb", "Pb", "Pb", "Pb", "Pb", "Pb", "Pb", "Pb", "Pb", "Pb", "Pb", "Pb", "Pb", "Pb", "Pb", "Pb", "Pb"], "positions_angstrom": [[-3.75, 11.396, 5.5], [-3.75, 16.293, 5.5], [1.147, 1.602, 5.5], [1.147, 6.499, 5.5], [-3.75, 6.499, 5.5], [-3.356, 12.68, 6.191], [-8.253, 12.68, 6.191], [1.541, 2.886, 6.191], [1.541, 7.783, 6.191], [-3.356, 7.783, 6.191], [-1.885, 13.304, 6.319], [-6.782, 13.304, 6.319], [3.012, 3.51, 6.319], [-1.885, 3.51, 6.319], [-1.885, 8.407, 6.319], [-4.295, 13.57, 7.143], [-4.295, 18.467, 7.143], [0.602, 3.776, 7.143], [0.602, 8.673, 7.143], [-4.295, 8.673, 7.143], [-5.844, 8.866, 7.555], [-5.844, 13.763, 7.555], [3.949, 3.969, 7.555], [-0.948, 3.969, 7.555], [-0.948, 8.866, 7.555], [-1.179, 10.399, 7.981], [-6.076, 10.399, 7.981], [-6.076, 15.296, 7.981], [3.718, 5.502, 7.981], [-1.179, 5.502, 7.981], [-1.294, 12.852, 8.854], [-6.191, 12.852, 8.854], [-6.191, 17.749, 8.854], [-1.294, 3.058, 8.854], [-1.294, 7.955, 8.854], [-1.528, 11.31, 9.265], [-6.425, 11.31, 9.265], [-6.425, 16.206, 9.265], [3.369, 6.412, 9.265], [-1.528, 6.412, 9.265], [-3.078, 11.106, 9.672], [-3.078, 16.003, 9.672], [-7.975, 16.003, 9.672], [1.819, 6.21, 9.672], [-3.078, 6.21, 9.672], [-0.628, 10.931, 10.552], [-5.525, 10.931, 10.552], [-5.525, 15.828, 10.552], [-0.628, 1.137, 10.552], [-0.628, 6.034, 10.552], [-3.978, 10.715, 10.955], [-3.978, 15.612, 10.955], [0.919, 0.921, 10.955], [0.919, 5.818, 10.955], [0.919, 10.715, 10.955], [-3.75, 14.066, 11.356], [-8.647, 14.066, 11.356], [1.147, 4.272, 11.356], [1.147, 9.169, 11.356], [-3.75, 9.169, 11.356], [-3.595, 11.633, 12.231], [-3.586, 16.507, 12.232], [1.29, 1.833, 12.233], [1.292, 6.727, 12.239], [-3.603, 6.725, 12.231], [-3.398, 13.177, 12.676], [-8.273, 13.158, 12.633], [1.486, 3.376, 12.678], [1.51, 8.277, 12.646], [-3.365, 8.265, 12.65], [-1.877, 13.425, 13.161], [-6.727, 13.431, 12.981], [3.016, 3.594, 13.148], [-1.841, 3.667, 12.991], [-1.827, 8.449, 13.097], [-4.342, 13.532, 13.942], [-4.278, 18.39, 13.916], [0.543, 3.726, 13.945], [0.616, 8.668, 13.928], [-4.277, 8.657, 13.911], [-5.793, 8.867, 14.409], [-5.895, 13.777, 14.319], [-5.799, 18.63, 14.394], [-1.008, 3.968, 14.343], [-0.924, 8.834, 14.389], [-1.223, 10.367, 14.796], [-5.957, 10.4, 14.872], [-6.122, 15.31, 14.763], [3.854, 5.488, 14.801], [-1.211, 5.484, 14.847], [-1.161, 12.824, 15.69], [-6.408, 12.862, 15.539], [-6.103, 17.73, 15.701], [-1.555, 3.014, 15.515], [-1.199, 7.92, 15.687], [-1.484, 11.291, 16.096], [-6.439, 11.346, 16.09], [-6.404, 16.188, 16.095], [3.317, 6.388, 16.032], [-1.479, 6.399, 16.161], [-3.03, 11.224, 16.545], [-3.025, 15.822, 16.538], [-7.935, 16.056, 16.574], [1.841, 5.904, 16.428], [-3.016, 6.332, 16.651], [-0.582, 10.818, 17.348], [-5.468, 11.295, 17.387], [-5.483, 15.709, 17.335], [-0.623, 1.392, 17.336], [-0.542, 5.945, 17.407], [-3.983, 11.925, 17.655], [-3.983, 15.143, 17.675], [-8.957, 16.754, 17.628], [0.932, 5.246, 17.618], [0.959, 10.643, 17.867], [-3.99, 13.532, 17.407], [-8.58, 16.494, 19.17], [0.769, 3.653, 17.287], [1.341, 9.15, 18.275], [-3.55, 11.578, 19.161], [-2.372, 12.891, 20.796], [-1.585, 9.629, 20.967], [-10.711, 21.11, 20.905], [-7.685, 20.18, 20.089], [-6.531, 17.042, 20.697], [-5.798, 13.756, 20.93], [-0.09, 15.362, 20.73], [0.858, 12.062, 20.291], [-8.236, 23.368, 20.434], [-5.002, 22.672, 20.824], [-4.058, 19.279, 20.719], [-3.374, 15.942, 20.222], [-1.79, 14.756, 23.887], [-0.925, 11.494, 23.808], [-9.987, 22.894, 23.715], [-6.677, 22.107, 23.908], [-5.807, 18.758, 23.714], [-5.055, 15.547, 23.781], [-4.209, 12.301, 23.582], [1.519, 13.982, 23.803], [-7.451, 25.331, 23.785], [-9.098, 19.698, 23.71], [-3.466, 21.312, 23.456], [-2.549, 18.061, 23.785], [-1.165, 16.558, 26.735], [-0.349, 13.294, 26.735], [0.468, 10.029, 26.735], [-6.062, 23.904, 26.735], [-5.246, 20.639, 26.735], [-4.429, 17.374, 26.735], [-3.613, 14.11, 26.735], [-2.797, 10.845, 26.735], [-1.981, 7.58, 26.735], [-8.51, 21.455, 26.735], [-7.694, 18.19, 26.735], [-6.878, 14.926, 26.735], [-2.253, 12.749, 29.596], [-1.437, 9.485, 29.596], [-10.415, 20.911, 29.596], [-7.15, 20.095, 29.596], [-6.334, 16.83, 29.596], [-5.518, 13.566, 29.596], [0.195, 15.198, 29.596], [1.012, 11.933, 29.596], [-7.966, 23.359, 29.596], [-4.702, 22.543, 29.596], [-3.885, 19.279, 29.596], [-3.069, 16.014, 29.596]]}, "notes_on_the_results": {"warnings": ["The film wasn't laid on the reconstruction whose surface energy is given, but on a costlier one. On the lower one its height, its structure and any barrier could differ a good deal."], "why_null": "Values of work_of_adhesion_J_per_m2, work_to_part_J_per_m2, work_to_part_before_sides_relax_J_per_m2, work_to_part_by_PET_MAD_J_per_m2, given_back_as_sides_relax_J_per_m2 and contact_angle_degrees that aren't known to be sound are left out."}, "run_times": ["search of a film's placings with PET-MAD (168 atoms): 246 s on 16 vCPUs (AMD EPYC).", "r²SCAN+rVV10 relaxation of a slab, 5 runs (48 to 168 atoms): 42 to 1,574 s each on 16 vCPUs (AMD EPYC, Intel Xeon).", "r²SCAN+rVV10 levels of a slab (168 atoms): 265 s on 16 vCPUs (Intel Xeon)."]}